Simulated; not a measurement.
{"formula": "C4H6FN3Zn", "space_group": "I-42d", "property": "dielectric response", "method": {"name": "r²SCAN perturbation theory for the field, and r²SCAN+rVV10 finite displacements for the vibrations, at 0 K", "program": "dft"}, "notes": ["Harmonic stretches of bonds to H lie several per cent above the real ones.", "Any group that turns in the real crystal, and would add to the static permittivity, is held here in one orientation.", "The indices and the reflectance, at normal incidence, hold well below the gap and above the vibrations, and the polarisability is by Clausius and Mossotti's relation. A single permittivity is a mean over directions, and the single index and the reflectance follow from the mean electronic permittivity. The principal indices are listed lowest first, and the birefringence is their spread.", "Tensors have x along a and y in the plane of a and b, and a Born tensor is that of the atom at its site's listed position, with a row for each direction of the field. An element's sites are numbered in the structure's order.", "The listed frequencies are harmonic, at Γ and transverse, with each degenerate set given once. Stability away from Γ wasn't calculated.", "The static permittivity is for a cell that keeps its shape, so it leaves out any part from a piezoelectric strain.", "The remaining notes are on the crystal's structure and ground state.", "The gap in r²SCAN+rVV10 is typically 20 to 30% too narrow, by our tests."], "caution": "Some of these results are doubtful; see the notes after them.", "values": {"static_permittivity": 4.18, "electronic_permittivity": 2.59, "ionic_permittivity": 1.59, "refractive_index": 1.61, "principal_refractive_indices": [1.605, 1.605, 1.617], "birefringence": 0.012, "reflectance_below_the_gap": 0.055, "electronic_polarisability_Å3_per_formula_unit": 11.8, "static_permittivity_tensor": [[4.35, 0, 0], [0, 4.35, 0], [0, 0, 3.84]], "electronic_permittivity_tensor": [[2.58, 0, 0], [0, 2.58, 0], [0, 0, 2.62]], "born_charges_e": [{"site": "Zn", "mean": 2.25, "tensor": [[2.15, 0, 0], [0, 2.39, 0.36], [0, 0.23, 2.22]]}, {"site": "C1", "mean": -0.04, "tensor": [[-0.08, 0.05, -0.04], [0.03, -0.01, -0.02], [0.04, -0.15, -0.03]]}, {"site": "C2", "mean": 0.55, "tensor": [[0.77, -0.01, 0.15], [0.02, 0.32, -0.35], [0.04, -0.41, 0.55]]}, {"site": "N1", "mean": -0.94, "tensor": [[-1.36, 0, 0], [0, -0.63, -0.42], [0, -0.41, -0.83]]}, {"site": "N2", "mean": -0.67, "tensor": [[-1.05, 0.21, -0.41], [0.03, -0.48, 0.09], [-0.06, 0.1, -0.48]]}, {"site": "H1", "mean": -0.01, "tensor": [[0.15, 0.09, 0.03], [0.08, -0.14, 0.04], [0.03, -0.02, -0.05]]}, {"site": "H2", "mean": 0.09, "tensor": [[0.09, 0.03, 0], [0.02, 0.14, 0.08], [-0.03, 0.07, 0.05]]}, {"site": "H3", "mean": 0.05, "tensor": [[0.05, -0.12, 0.09], [-0.07, 0.06, -0.07], [0.11, -0.01, 0.05]]}, {"site": "F", "mean": -1.24, "tensor": [[-1.23, 0, 0], [0, -0.96, -0.35], [0, -0.48, -1.55]]}], "infrared_active_frequencies_cm-1": [40, 47, 84, 99, 126, 141, 151, 159, 162, 182, 194, 197, 214, 216, 229, 242, 247, 254, 266, 292, 344, 360, 377, 426, 437, 488, 495, 629, 704, 704, 704, 783, 783, 996, 1032, 1033, 1042, 1048, 1052, 1107, 1111, 1119, 1149, 1349, 1351, 1384, 1385, 1387, 1427, 1452, 1454, 1468, 1472, 1479, 1489, 1508, 1510, 1537, 3028, 3029, 3030, 3097, 3099, 3104, 3141, 3141, 3146], "permittivity_that_each_adds": [0.48, 0.11, 0.01, 0.02, 0.0, 0.0, 0.0, 0.0, 0.03, 0.18, 0.11, 0.02, 0.01, 0.0, 0.14, 0.0, 0.01, 0.05, 0.0, 0.03, 0.18, 0.0, 0.02, 0.09, 0.02, 0.0, 0.01, 0.0, 0.0, 0.0, 0.0, 0.0, 0.0, 0.0, 0.0, 0.0, 0.0, 0.0, 0.0, 0.0, 0.0, 0.0, 0.0, 0.01, 0.0, 0.0, 0.0, 0.0, 0.01, 0.0, 0.0, 0.0, 0.0, 0.0, 0.0, 0.0, 0.0, 0.0, 0.0, 0.0, 0.0, 0.0, 0.0, 0.0, 0.0, 0.0, 0.0], "other_optical_frequencies_cm-1": [11, 87, 116, 136, 139, 154, 164, 177, 178, 192, 206, 225, 233, 237, 256, 283, 293, 307, 307, 362, 365, 377, 394, 421, 500, 630, 632, 703, 706, 707, 788, 993, 999, 1032, 1047, 1047, 1055, 1106, 1116, 1120, 1148, 1150, 1353, 1383, 1396, 1396, 1424, 1440, 1452, 1470, 1479, 1483, 1488, 1490, 1510, 1540, 1541, 3029, 3030, 3032, 3099, 3105, 3106, 3141, 3146, 3146], "highest_polar_longitudinal_frequency_cm-1": 3146}, "structure": {"cell": {"a": 13.33, "c": 6.452}, "sites": [["Zn", "8d", 0.1924, 0.25, 0.125], ["C", "16e", 0.0103, 0.1543, 0.7933], ["C", "16e", 0.0215, 0.7113, 0.2704], ["N", "8d", 0.0411, 0.25, 0.125], ["N", "16e", 0.1165, 0.7259, 0.2186], ["H", "16e", 0.0265, 0.0764, 0.8344], ["H", "16e", 0.0493, 0.6559, 0.5722], ["H", "16e", 0.0789, 0.1849, 0.7275], ["F", "8d", 0.6849, 0.25, 0.125]], "relaxed_in": "r²SCAN+rVV10", "starting_structure": "a measured one from the Crystallography Open Database"}, "ground_state": {"method": "r²SCAN+rVV10", "program": "dft", "energy_above_hull_meV_per_atom": 111, "magnetic_order": "none"}, "notes_on_the_results": {"notes": ["Of the 1.59 that the ions add to the mean permittivity, 0.48 comes from the vibration at 40 cm⁻¹ (kinetic energy 75% F and 16% N), 0.18 from that at 182 cm⁻¹ (42% Zn, 22% C, 16% N and 10% H) and 0.18 from that at 344 cm⁻¹ (33% F, 22% C, 19% Zn, 14% H and 12% N). The polar vibrations' mean frequency, weighted by what each adds and taken over inverse squares, is 65 cm⁻¹.", "The lowest optical vibration's kinetic energy is 57% F, 19% Zn and 13% N, and the highest one's 91% H.", "The lowest frequency is too near zero to tell whether the crystal would distort, since for such a vibration a real one under 20 cm⁻¹ can't be told from an imaginary one."], "on_the_method": {"known_error": "In our tests against measurements, in r²SCAN, electronic permittivities of main-group and closed-shell compounds were typically 4% too high (65 crystals), and static ones under 20 were 4% off (85, mostly measured at room temperature), but no tested crystal was molecular or hydrogen-bonded."}}, "run_times": {"this_property": ["r²SCAN+rVV10 finite-difference Γ-point phonons with their ground state (60 atoms, 24 k-points): 8.5 min on 16 vCPUs (Intel Xeon).", "r²SCAN DFPT permittivity and Born charges with their ground state (60 atoms, 24 k-points, further k-points of its own for the field's response): 24 s on 16 vCPUs (AMD EPYC).", "Together these used 2.4 vCPU-hours."]}}